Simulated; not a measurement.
{"formula": "RhNbO4", "space_group": "P2/c", "property": "relaxed structure and formation energy", "method": {"name": "r²SCAN", "program": "dft", "known_error": "On oxides and halides in our tests, it missed measured formation enthalpies by 0.07 eV per atom and volumes by 1% on average. Its competing phases and elements may have used any of our builds. Put on one zero, their energies agreed within 0.13 meV per atom in nine of ten, but about one magnetic run in fifty ended in another state."}, "notes": ["A learned potential took the relaxation's first steps, and DFT finished it. No distortion of lower symmetry was looked for, except any that an order of spins or orbitals brings, so the crystal may be unstable against one.", "The hull is built from a list of measured and predicted phases of these elements, in the same method. Most of those were relaxed by a learned potential and then loosely by DFT, which in a few left the potential's cell as it was.", "In our tests the cohesive energies of 22 transition metals missed by 0.4 eV per atom on average, and a compound carries its elements' errors in proportion.", "A label such as O1 counts that element's sites, in the structure's order.", "The formation energy is relative to fcc Rh, bcc Nb and O₂ molecules."], "caution": "Some of these results are doubtful; see the notes after them.", "values": {"formation_energy_eV_per_atom": -2.05, "energy_above_hull_meV_per_atom": 32, "cohesive_energy_eV_per_atom": 5.92, "band_gap_eV": 0.76, "gap_is_direct": false, "least_direct_gap_eV": 0.91, "density_g_per_cm3": 6.53, "volume_Å3_per_atom": 11.01, "magnetic_order": "none", "dimensions_of_bonding": 3, "is_polar": false, "nearest_neighbours_Å": {"Nb–O": 1.93, "Rh–O": 2.01}, "neighbours": {"Rh": "6 O (2 at 2.01, 2 at 2.02 and 2 at 2.06 Å) [RhO₆ octahedron, angles 82 to 95°]", "Nb": "6 O (2 at 1.93, 2 at 1.98 and 2 at 2.10 Å) [NbO₆ octahedron, angles 77 to 101°]", "O1": "1 Nb at 1.93 Å and 2 Rh at 2.01 and 2.02 Å", "O2": "2 Nb at 1.98 and 2.10 Å and 1 Rh at 2.06 Å"}, "shortest_distances_of_other_pairs_Å": {"Rh–Rh": 3.04, "Nb–Nb": 3.2, "Rh–Nb": 3.54}, "lowest_mixture_of_other_formulas": [{"formula": "Nb2O5", "space_group": "C2/c", "share_of_atoms": 0.583, "formation_energy_eV_per_atom": -2.889, "structure_is_from": "the Materials Project"}, {"formula": "Rh2O3", "space_group": "Pbcn", "share_of_atoms": 0.417, "formation_energy_eV_per_atom": -0.894, "structure_is_from": "the Materials Project"}], "energy_above_that_mixture_meV_per_atom": 8}, "structure": {"cell": {"a": 4.539, "b": 5.695, "c": 5.111, "beta": 90.96}, "sites": [["Rh", "2e", 0, 0.1445, 0.25], ["Nb", "2f", 0.5, 0.6684, 0.25], ["O", "4g", 0.2337, 0.1171, 0.9175], ["O", "4g", 0.2729, 0.3894, 0.4232]], "relaxed_in": "r²SCAN", "before_relaxation": {"source": "a calculated one from the Alexandria database", "space_group": "P2/c", "cell": {"a": 4.582, "b": 5.785, "c": 5.19, "beta": 90.95}, "sites": [["Rh", "2e", 0, 0.1439, 0.25], ["Nb", "2f", 0.5, 0.6674, 0.25], ["O", "4g", 0.2329, 0.117, 0.9184], ["O", "4g", 0.2722, 0.3884, 0.422]]}}, "notes_on_the_results": {"notes": ["Through its 6 O, Rh shares edges with 2 Rh, and corners with 8 Nb. Through its 6 O, Nb shares edges with 2 Nb, and corners with 8 Rh.", "The crystal lies 32 meV per atom above another structure of this formula, one from our own calculations in space group P-42_1m. That structure has a formation energy of −2.082 eV per atom and 11.2 Å³ per atom, and is listed with 12 atoms in its primitive cell. On its own mesh of k-points, that structure's gap is 1.5 eV in r²SCAN.", "No lower state came from starting with parallel or opposed spins.", "The band gap is indirect, from the zone-boundary point k = (0.5, 0.5, 0) to Γ. The least direct gap lies at the zone-boundary point k = (0.5, 0.5, 0). Here k is in the reciprocal axes of the conventional cell.", "In our tests on compounds of Rh, Ir, Pd, Pt or Au with oxygen or a halogen, so narrow a gap in r²SCAN was typically 45 to 65% narrower than HSE06's, which may itself be too wide."]}, "run_times": {"relaxation_and_ground_state": ["The learned potential PET-MAD, first guess at the structure, which DFT may not use (12 atoms): 13 s on 4 vCPUs (AMD EPYC).", "r²SCAN single point, 4 runs (12 atoms): from 9 s (90 k-points, light settings) to 21 s (300 k-points) on 4 vCPUs (Intel Xeon), summing to 64 s.", "r²SCAN single point (12 atoms, 384 k-points): 5 s on 16 vCPUs (AMD EPYC).", "r²SCAN relaxation (12 atoms, 144 k-points, 6 steps): 8 s on 16 vCPUs (Intel Xeon).", "r²SCAN single point with band energies (12 atoms, 160 k-points, bands at 273 k-points): 14 s on 16 vCPUs (Intel Xeon).", "r²SCAN single point with band energies (12 atoms, 160 k-points, bands at 11 k-points): 14 s on 4 vCPUs (Intel Xeon).", "Together these used 13 vCPU-minutes."]}}